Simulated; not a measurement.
{"formula": "Zr4AsN3", "space_group": "P6_3/mmc", "property": "Bader charges", "method": {"name": "r²SCAN, with Bader's analysis of the density", "program": "our DFT code", "known_error": "In our tests on over 100 crystals, our DFT code's and VASP's mean charges of an element differed by 0.01 e in the median, and by about 0.3 e at most, in perchlorates, where our DFT code's match a calculation with all the electrons."}, "notes": ["Sites are numbered by element in the order of the structure's list, and are given only where an element's atoms differ by 0.05 e or more.", "A Bader charge is not an oxidation state: in a salt it's usually smaller, and in an alloy it also counts how the atoms share the space.", "Our own script averages the atoms' charges, and gives any maximum of the density on a bond between two like atoms of a non-metal or metalloid to those atoms.", "Electrons between the atoms, as in an electride, count as an atom's unless the density has a maximum there."], "structure": {"cell": {"a": 3.332, "c": 23.056}, "sites": [["Zr", "4e", 0, 0, 0.1664], ["Zr", "4f", "1/3", "2/3", 0.0583], ["As", "2c", "1/3", "2/3", 0.25], ["N", "2a", 0, 0, 0], ["N", "4f", "1/3", "2/3", 0.6114]], "relaxed_in": "r²SCAN", "starting_structure": "a calculated one from the Open Quantum Materials Database"}, "values": {"mean_charges_e": {"Zr": 1.84, "As": -1.45, "N": -1.97}, "charges_of_unlike_sites_e": {"Zr1": 1.68, "Zr2": 2.0}, "mean_basin_volumes_Å3": {"Zr": 12.4, "As": 22.5, "N": 13.0}}, "ground_state": {"method": "r²SCAN", "program": "our DFT code", "energy_above_hull_meV_per_atom": 96, "magnetic_order": "none"}, "run_times": {"this_property": ["Our DFT code, r²SCAN single point with Bader charges (16 atoms, 675 k-points): 9 s on 16 vCPUs (AMD EPYC)."]}}